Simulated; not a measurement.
{"step": "CH3CH* → CH2CH* + H*", "face": "β-Mo₂N(001)", "about": "Part of a network of reactions for the thermal atomic layer deposition of Mo2N on itself. The slab was cut from the crystal at rev-vdW-DF2's lattice (a = 4.244, c = 7.987 Å), and is 10.3 Å thick, with its lowest 67% of atoms held and Mo and N outermost. In rev-vdW-DF2 it had the lowest surface energy of 12 endings with the film's own formula, of 8 low-index faces that aren't polar, each in its smallest cell. In rev-vdW-DF2's tests of this slab with Cl, CO and an adatom, a finer k-mesh than the energies' moved an energy of adsorption by up to 0.03 eV (1.3%), a wider cell (where the site was the same) by 0.01 eV (0.4%), and more held layers by 0.01 eV (0.6%), where the percentages are of those energies' mean size. In rev-vdW-DF2 3.5% of the bulk crystal's phonon modes are imaginary, down to 125i cm⁻¹, so it may distort, though this slab didn't. By that functional's static energies this ending would take up more N wherever the film is stable, so a lone fragment here binds to a face that would probably be partly covered. Vibrations are taken on a rigid slab, so by the reduced mass the stretch of a bond to one of its N, other than H's, can be a quarter or more too low. The film is taken to be this form of the crystal, though it may grow in another, or be amorphous.", "method": "Plane-wave PAW DFT in our DFT code. rev-vdW-DF2 made the structures and vibrations, from starts that learned potentials proposed, and r²SCAN+rVV10, optB88-vdW and RPBE are single points on those structures. optB88-vdW is close kin to rev-vdW-DF2, so their agreement shows little, and RPBE has no dispersion, so it binds large fragments too weakly. A star marks what is adsorbed. Each fragment is alone in its cell on a clean face, where a film that grows is crowded and rough. Energies are electronic, with no zero-point energy unless they say so. The slab is Mo72N36, with its lowest 72 atoms held, in a cell of 1.08 nm² by 27.5 Å, with a dipole correction. Its k-mesh is 2×2 shifted for structures and 3×3 shifted for energies, which are extrapolated from a Gaussian smearing of 0.2 eV. Each energy had a search for lower electronic states. rev-vdW-DF2's also tested for a magnet, and the other methods have spin only where it found one. Wavenumbers are with the slab held still, so by the reduced mass the stretch of a bond to one of its atoms is too low, by up to about half where that atom is much the lighter. Reactants and products are each at their lowest found, and apart, from runs that aren't among those timed here. Atoms count as bonded within 1.22 times the sum of their covalent radii plus 0.1 Å, and hollows of different stacking aren't told apart.", "search": "The learned potential PET-MAD began 18 scans and 40 guesses with the bonds half made, and refined the lowest, which it also tried at 24 other places. Another learned potential climbed from 32 copies of the lowest tops. DFT tried 3 of the lowest paths, and a lower one may exist. Moves between sites and conformers are taken to be faster than the step. One calculator jumped between all these structures, which is the likely cause of any warning on its trajectory's energy.", "known_errors": ["Against 15 barriers of small molecules on Ru, Rh, Ir and NiAl, derived from measurements (three are those of functionals that match molecular beams, one of them RPBE), the mean absolute error was 0.41 eV (46% of the mean size) in rev-vdW-DF2, 0.50 (55%) in r²SCAN+rVV10, 0.35 (39%) in optB88-vdW and 0.16 (18%) in RPBE. On average rev-vdW-DF2 put the 7 from the gas 0.56 eV (77%) too low, the 5 splittings on the surface 0.29 eV (31%) too low and the 3 recombinations 0.28 eV (22%) too high. In rev-vdW-DF2, 29 differences between them of over 0.2 eV (0.87 on average) were 58% off, and 86% had the right sign. So rev-vdW-DF2 missed our pass mark (0.2 eV and 25%, with differences under 50% off and 85% right in sign). RPBE met it. Trends between faces are barely tested. No measured case had a halogen, a precursor or a large ligand, or was on Mo or a silicide.", "A random 162 steps were searched again on PET-MAD alone, about three times as hard and from another seed. In rev-vdW-DF2 its top was over 0.1 eV lower (about 14% of a typical barrier) in 24, and that much higher in 11. Only 10 of the lower ones were converged saddles that lead to the products, and those were at most 0.5 eV lower.", "As a test of the program alone, VASP made r²SCAN+rVV10 single points on the same structures for 1099 steps of smaller fragments without spin. Its barriers differed from our DFT code's by a mean 0.004 eV (0.6% of their mean size), and by at most 0.03."], "outcome": "The top is a saddle that was converged on DFT's forces, with a negative curvature along its mode. DFT relaxations from its two sides gave the structures before and after it. Those could stop at 0.05 eV/Å, so either may be a shelf and no true minimum.", "top_above_the_reactants_eV": {"rev-vdW-DF2": 0.43, "r²SCAN+rVV10": 0.43, "optB88-vdW": 0.42, "RPBE": 0.46, "range": "0.04 eV, 9% of their mean size (0.01 eV without RPBE)"}, "reaction_energy_eV": {"rev-vdW-DF2": -0.25, "r²SCAN+rVV10": -0.23, "optB88-vdW": -0.2, "RPBE": -0.03, "range": "0.22 eV, 124% of their mean size (0.05 eV without RPBE)", "signs": "too near zero to tell"}, "rates": {"about": "By transition-state theory, at kT/h over the highest in free energy of the top and the two sides, with no tunnelling, diffusion or count of equivalent paths. Where two fragments meet, a constant is per site, and is to be multiplied by both coverages. The adsorbate's atoms vibrate harmonically on a rigid slab, with imaginary modes and those under 50 cm⁻¹ raised to that, which understates the entropy of what is loosely bound.", "°C": [200, 300, 400], "forward": {"rev-vdW-DF2_zero_point_change_to_the_top_eV": -0.08, "rev-vdW-DF2_prefactor_over_the_top_at_300_°C_per_s": "5.1e+12", "log10_rate_constant_per_s": {"rev-vdW-DF2": [9.0, 9.7, 10.2], "r²SCAN+rVV10": [8.9, 9.6, 10.1], "optB88-vdW": [9.1, 9.8, 10.2], "RPBE": [8.6, 9.4, 9.9], "range": [0.5, 0.4, 0.3], "range_without_RPBE": [0.2, 0.2, 0.1]}}, "backward": {"rev-vdW-DF2_zero_point_change_to_the_top_eV": 0.11, "rev-vdW-DF2_prefactor_over_the_top_at_300_°C_per_s": "6.7e+12", "log10_rate_constant_per_s": {"rev-vdW-DF2": [4.4, 5.9, 6.9], "r²SCAN+rVV10": [4.6, 6.0, 7.0], "optB88-vdW": [5.2, 6.5, 7.4], "RPBE": [6.5, 7.6, 8.3], "range": [2.1, 1.7, 1.4], "range_without_RPBE": [0.8, 0.6, 0.5]}}}, "in_rev-vdW-DF2": {"apart": {"CH3CH*": "C to 4 Mo; H to 1 Mo (×2)", "CH2CH*": "C to 2 Mo (×2); H to 1 Mo", "H*": "H to 4 Mo"}, "along_the_path": {"before": {"eV_against_the_top_on_the_structures_mesh": -0.31, "parting_C3–H6_Å": 1.17, "bonded": "C to 3 Mo; C to 1 Mo; H to 1 Mo"}, "top": {"eV_against_the_top_on_the_structures_mesh": 0.0, "parting_C3–H6_Å": 1.67, "bonded": "C to 2 Mo; C to 1 Mo; H to 1 Mo"}, "after": {"eV_against_the_top_on_the_structures_mesh": -0.61, "parting_C3–H6_Å": 3.22, "bonded": "C to 2 Mo; C to 1 Mo; H to 4 Mo"}}, "at_the_top": {"bonds_to_the_slab_Å": {"C1–Mo(s)": [2.2, 2.23], "C3–Mo(s)": [2.32], "H6–Mo(s)": [1.77]}, "own_bonds_Å": {"C1–H2": 1.13, "C1–C3": 1.45, "C3–H4": 1.1, "C3–H5": 1.09}, "bader_charge_e": -0.86, "bader_charges_e": {"C1": -0.54, "H2": -0.07, "C3": -0.12, "H4": 0.03, "H5": 0.04, "H6": -0.19}, "work_function_eV": {"clean": 4.15, "with_it": 3.98}, "d_band_centre_of_the_bonded_atoms_when_clean_eV": -0.3, "largest_move_of_a_slab_atom_Å": 0.21, "wavenumbers_cm-1": "811i 141 219 291 396 437 493 750 883 966 1038 1118 1150 1413 1682 2578 2991 3063", "structure_Å": "C1 0.00 0.00 1.19; H2 -1.09 0.11 1.47; C3 0.83 0.85 2.02; H4 0.33 1.53 2.72; H5 1.76 0.44 2.41; H6 1.69 2.07 1.28; Mo(s) 1.02 1.40 -0.22; Mo(s) 0.84 -1.49 -0.21"}}, "run_times": ["a search for a fragment's poses with the learned potential PET-MAD (114 atoms): 183 s on 16 vCPUs (AMD EPYC).", "a search for a step's saddles with the learned potential PET-MAD (114 atoms): 1,224 s on 16 vCPUs (AMD EPYC).", "rev-vdW-DF2 search for a saddle and its ends in our DFT code, with the learned potential PET-MAD choosing the steps, 2 runs (114 atoms): 568 to 820 s each on 16 vCPUs (AMD EPYC).", "rev-vdW-DF2 relaxation of a slab in our DFT code (108 atoms): 56 s on 16 vCPUs (AMD EPYC).", "rev-vdW-DF2 single point on a slab in our DFT code, with a search for lower electronic states, 3 runs (108 to 114 atoms): 31 to 1,487 s each on 16 vCPUs (AMD EPYC, Intel Xeon).", "r²SCAN+rVV10 single point on a slab in our DFT code, with a search for lower electronic states, 2 runs (108 to 114 atoms): 227 to 311 s each on 16 vCPUs (AMD EPYC).", "optB88-vdW single point on a slab in our DFT code, with a search for lower electronic states, 2 runs (108 to 114 atoms): 88 to 95 s each on 16 vCPUs (AMD EPYC, Intel Xeon).", "RPBE single point on a slab in our DFT code, with a search for lower electronic states, 2 runs (108 to 114 atoms): 60 to 122 s each on 16 vCPUs (AMD EPYC, Intel Xeon).", "searches for saddles and their ends with a learned potential, and not DFT (114 atoms): 29 s on one shared H100.", "rev-vdW-DF2 force constants of an adsorbate by finite differences in our DFT code (114 atoms): 2,513 s on 16 vCPUs (Intel Xeon)."]}